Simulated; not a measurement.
{"material": "amorphous Si₅₉Al₃₂Ti₉ oxide", "family": "silicate glasses and oxynitrides", "design": {"base": "Si", "second": "Al", "second_percent": 32, "third": "Ti", "third_percent": 9, "fourth": null, "fourth_percent": 0, "nitrogen": 0}, "nominal_atomic_percent": {"Al": 11.27, "O": 64.79, "Si": 20.77, "Ti": 3.17}, "method": "One cell of this glass, which learned potentials quenched from the melt and DFT then relaxed. One cell's values scatter about the glass's. Springs kept the hot anions from pairing. So fast a quench leaves more disorder than a real glass has, and the composition may really crystallise or unmix. VASP then calculated the cells in r²SCAN+rVV10 at one k-point, without spin. A cell counts as relaxed if no force is over 0.15 eV/Å. A learned potential proposes how the ions follow a strain or a field, and directions in which it slides are pinned. That can leave one cell's modulus a fifth too high. The moduli are Voigt's averages, an upper bound. Neighbours are counted within 1.32 times the cation's usual distance to its three nearest anions, and their means are over the cations. The mean bond length averages each kind of bond's median. The formation energy is from the elements' crystals and molecules, whose runs had their own cutoff and k-meshes, with no correction. The electrons' responses are plain r²SCAN's. The spectrum is of independent electrons on a finer mesh, with the empty bands raised by HSE06's shift. Tauc's line is fitted where α is 30,000 to 100,000 per cm, and no gap is given where it ends well below the cells' lowest transitions. The index is at 633 nm, from ε∞ in a finite field, with that spectrum's dispersion.", "check_against_measurements": {"summary": "Against measurements on dense films and bulk glasses of oxides and oxynitrides, this method's mean error, and its root-mean-square error in a change, were: density 1% low and 5% (45 cases); Young's modulus 18% low and 21% (29 cases); index 1% high and 3% (34 cases); dielectric constant κ 3% low and 37% (76 cases); Tauc gap 13% low and 23% (31 cases, and 1 with no value). Over amorphous materials of all sorts, they were 1% high and 2% for 50 bond lengths, and 1% high and 13% for 53 coordination numbers. No formation energy or thermal conductivity was compared.", "properties": {"density": {"bar": "met", "least_change_taken_as_resolved": "12%"}, "Young's modulus": {"bar": "missed, with an error in a change of 21% (23% among films), against a bar of 11% and 64% for predicting no change", "least_change_taken_as_resolved": "26%"}, "refractive index": {"bar": "missed, with an error in a change of 4.1% among films, against a bar of 3.5% and 19% for predicting no change", "least_change_taken_as_resolved": "7%"}, "dielectric constant κ": {"bar": "missed, with an error in a change of 37% (45% among films), against a bar of 15% and 90% for predicting no change", "least_change_taken_as_resolved": "45%"}, "Tauc gap": {"bar": "missed, with an error in a change of 23%, against a bar of 9% and 39% for predicting no change", "least_change_taken_as_resolved": "26%"}, "mean bond length": {"bar": "missed, with an error in a change of 2.7% among films, against a bar of 2% and 22% for predicting no change", "least_change_taken_as_resolved": "4%"}, "mean coordination number": {"bar": "missed, with an error in a change of 13% (15% among films), against a bar of 10% and 69% for predicting no change", "least_change_taken_as_resolved": "17%"}}}, "atoms_in_the_cell": {"Al": 12, "O": 66, "Si": 21, "Ti": 3}, "density_g_per_cm3": 2.637, "youngs_modulus_gpa": 86.052, "mean_coordination": 4.222, "mean_bond_length_angstrom": 1.706, "formation_energy_ev_per_atom": -3.025, "static_dielectric_constant": 6.041, "refractive_index": 1.599, "tauc_gap_ev": 4.813, "bulk_modulus_gpa": 53.548, "shear_modulus_gpa": 34.919, "electronic_dielectric_constant": 2.513, "hse06_gap_between_levels_at_gamma_ev": 4.36, "failures": [], "structure_from_the_learned_potential": {"cubic_cell_side_angstrom": 11.016, "positions_angstrom": {"Al": [[4.139, 5.899, 6.834], [8.181, 2.887, 5.666], [1.822, 6.006, 8.302], [9.098, 4.196, 9.408], [7.065, 1.054, 3.841], [10.437, 2.552, 4.183], [6.36, 8.674, 4.969], [10.447, 5.736, 4.013], [7.978, 6.179, 5.151], [4.809, 2.991, 5.792], [4.667, 9.152, 10.885], [6.65, 0.528, 6.463]], "O": [[8.748, 1.855, 4.183], [8.26, 1.396, 6.8], [10.762, 3.625, 9.761], [1.665, 3.05, 0.892], [9.533, 7.692, 1.2], [5.131, 8.758, 6.177], [5.56, 8.76, 3.421], [8.127, 2.807, 9.683], [4.136, 5.807, 0.722], [1.176, 10.89, 4.411], [6.294, 6.718, 4.636], [6.81, 1.347, 0.275], [2.408, 2.593, 8.89], [9.992, 10.541, 5.712], [10.739, 9.533, 9.957], [0.839, 8.627, 5.73], [0.534, 5.178, 7.485], [3.219, 8.312, 0.306], [4.806, 2.942, 7.507], [4.621, 4.836, 5.476], [1.072, 6.098, 4.03], [5.029, 8.439, 9.333], [2.648, 4.286, 2.955], [6.038, 6.005, 10.039], [10.199, 3.241, 5.838], [7.633, 4.467, 5.242], [5.539, 6.441, 7.574], [6.306, 0.011, 2.469], [7.882, 7.92, 5.954], [2.851, 9.694, 7.096], [1.02, 2.252, 3.458], [3.334, 2.261, 5.195], [9.806, 5.819, 5.655], [2.246, 6.148, 9.977], [7.457, 7.756, 8.665], [3.855, 10.693, 4.89], [3.153, 4.848, 7.842], [5.948, 3.873, 0.735], [9.132, 0.491, 10.63], [6.133, 8.886, 0.804], [6.965, 10.6, 4.986], [10.286, 0.379, 8.205], [1.206, 7.955, 8.295], [10.359, 5.258, 1.236], [3.666, 6.541, 3.765], [5.452, 4.774, 3.057], [4.512, 10.924, 0.337], [6.349, 2.067, 5.396], [9.05, 6.79, 3.59], [0.688, 0.912, 10.354], [2.733, 6.978, 6.784], [3.33, 1.682, 2.496], [10.129, 4.072, 3.305], [9.168, 2.668, 1.113], [6.399, 2.378, 2.754], [8.975, 4.471, 7.707], [8.018, 10.097, 7.448], [10.707, 6.958, 10.05], [10.467, 9.005, 3.515], [1.908, 6.524, 1.645], [8.659, 5.528, 10.468], [4.378, 3.86, 9.924], [7.908, 4.65, 2.225], [8.011, 9.129, 2.738], [5.134, 0.166, 7.179], [9.79, 8.26, 7.815]], "Si": [[9.293, 8.183, 2.727], [0.12, 9.763, 4.807], [10.237, 4.673, 6.757], [9.753, 6.401, 0.219], [1.945, 8.397, 6.869], [6.45, 9.36, 2.27], [3.71, 3.461, 8.532], [2.329, 5.881, 3.062], [9.37, 4.11, 1.825], [9.259, 0.108, 7.019], [4.272, 10.087, 6.377], [8.298, 1.853, 10.922], [10.458, 0.094, 9.809], [6.486, 3.903, 2.247], [5.042, 5.801, 4.171], [10.802, 8.213, 9.072], [5.136, 4.944, 10.829], [2.15, 2.865, 2.399], [8.224, 8.446, 7.467], [5.942, 7.195, 8.928], [2.853, 6.76, 0.326]], "Ti": [[2.747, 0.911, 4.22], [5.341, 1.125, 1.249], [1.134, 2.661, 10.205]]}}, "structure_relaxed_by_dft": {"cubic_cell_side_angstrom": 10.999, "positions_angstrom": {"Al": [[4.14, 5.887, 6.817], [8.156, 2.875, 5.634], [1.824, 5.996, 8.286], [9.066, 4.193, 9.408], [7.048, 1.042, 3.829], [10.429, 2.537, 4.181], [6.35, 8.664, 4.952], [10.426, 5.723, 4.012], [7.965, 6.167, 5.148], [4.816, 2.991, 5.777], [4.652, 9.138, 10.853], [6.659, 0.509, 6.464]], "O": [[8.738, 1.846, 4.167], [8.256, 1.412, 6.786], [10.726, 3.619, 9.758], [1.674, 3.067, 0.886], [9.529, 7.677, 1.202], [5.13, 8.736, 6.174], [5.53, 8.742, 3.411], [8.1, 2.798, 9.662], [4.128, 5.793, 0.724], [1.193, 10.875, 4.387], [6.292, 6.71, 4.616], [6.775, 1.346, 0.279], [2.394, 2.59, 8.856], [9.996, 10.542, 5.704], [10.734, 9.516, 9.945], [0.839, 8.616, 5.721], [0.546, 5.162, 7.466], [3.208, 8.298, 0.295], [4.812, 2.936, 7.493], [4.617, 4.826, 5.462], [1.065, 6.094, 4.037], [5.006, 8.43, 9.295], [2.655, 4.286, 2.963], [6.019, 6.001, 10.01], [10.183, 3.233, 5.836], [7.605, 4.457, 5.239], [5.55, 6.423, 7.544], [6.279, 0.005, 2.462], [7.87, 7.911, 5.942], [2.849, 9.683, 7.096], [1.024, 2.248, 3.442], [3.331, 2.266, 5.187], [9.784, 5.811, 5.652], [2.233, 6.126, 9.965], [7.446, 7.765, 8.652], [3.877, 10.681, 4.893], [3.164, 4.849, 7.839], [5.965, 3.885, 0.727], [9.101, 0.477, 10.614], [6.114, 8.858, 0.787], [6.949, 10.573, 4.973], [10.28, 0.387, 8.205], [1.208, 7.93, 8.279], [10.348, 5.237, 1.233], [3.66, 6.544, 3.76], [5.43, 4.76, 3.045], [4.492, 10.898, 0.338], [6.342, 2.05, 5.38], [9.034, 6.782, 3.592], [0.686, 0.925, 10.363], [2.739, 6.967, 6.767], [3.353, 1.691, 2.488], [10.121, 4.061, 3.309], [9.134, 2.651, 1.118], [6.385, 2.367, 2.749], [8.957, 4.507, 7.718], [8.004, 10.102, 7.423], [10.672, 6.931, 10.02], [10.443, 9.007, 3.512], [1.898, 6.514, 1.646], [8.617, 5.515, 10.474], [4.368, 3.838, 9.919], [7.902, 4.639, 2.246], [7.982, 9.106, 2.729], [5.145, 0.157, 7.192], [9.779, 8.264, 7.798]], "Si": [[9.275, 8.173, 2.726], [0.131, 9.757, 4.795], [10.218, 4.665, 6.757], [9.733, 6.383, 0.223], [1.947, 8.382, 6.858], [6.421, 9.334, 2.257], [3.709, 3.45, 8.516], [2.321, 5.879, 3.067], [9.358, 4.093, 1.831], [9.26, 0.128, 7.009], [4.276, 10.069, 6.386], [8.267, 1.843, 10.905], [10.444, 0.096, 9.81], [6.477, 3.895, 2.247], [5.036, 5.796, 4.157], [10.787, 8.194, 9.057], [5.13, 4.935, 10.807], [2.156, 2.868, 2.396], [8.215, 8.448, 7.449], [5.934, 7.19, 8.899], [2.842, 6.744, 0.327]], "Ti": [[2.771, 0.902, 4.212], [5.308, 1.12, 1.254], [1.135, 2.669, 10.187]]}}, "run_times": ["melt and quench on the learned potential PET-MAD-S 1.6, 3 runs (102 atoms): 4,307 to 4,363 s each on 4 vCPUs (AMD EPYC).", "r²SCAN+rVV10 relaxation in VASP, 6 runs (97 to 102 atoms): 253 to 1,231 s each on 16 vCPUs (AMD EPYC, Intel Xeon).", "r²SCAN response to a field in VASP, 4 runs (100 to 102 atoms): 703 to 1,013 s each on 16 vCPUs (Intel Xeon).", "r²SCAN response to a field in VASP (again, by damped steps, as the Born charges had missed their sum rule), 3 runs (102 atoms): 1,058 to 3,165 s each on 16 vCPUs (AMD EPYC, Intel Xeon).", "r²SCAN+rVV10 force constants in VASP, 4 runs (100 to 102 atoms): 475 to 789 s each on 16 vCPUs (Intel Xeon).", "r²SCAN+rVV10 elastic constants in VASP, 6 runs (97 to 102 atoms): 784 to 1,452 s each on 16 vCPUs (AMD EPYC, Intel Xeon).", "HSE06 levels in VASP, 4 runs (100 to 102 atoms): 109 to 209 s each on 16 vCPUs (AMD EPYC, Intel Xeon).", "r²SCAN optical spectrum in VASP, 4 runs (100 to 102 atoms): 486 to 738 s each on 16 vCPUs (AMD EPYC, Intel Xeon).", "melt and quench on the learned potential PET-MAD-S 1.6 (with VASP's single points, to correct its pressure), 3 runs (97 to 102 atoms): 5,344 to 5,650 s each on 4 vCPUs (AMD EPYC)."]}